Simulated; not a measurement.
{"formula": "Ba2PbO4", "space_group": "I4/mmm", "property": "Bader charges", "method": {"name": "r²SCAN, with Bader's analysis of the density", "program": "our DFT code", "known_error": "In our tests on over 100 crystals, our DFT code's and VASP's mean charges of an element differed by 0.01 e in the median, and by about 0.3 e at most, in perchlorates, where our DFT code's match a calculation with all the electrons."}, "notes": ["A Bader charge is not an oxidation state: in a salt it's usually smaller, and in an alloy it also counts how the atoms share the space.", "Our own script averages the atoms' charges, and gives any maximum of the density on a bond between two like atoms of a non-metal or metalloid to those atoms.", "The values leave out spin–orbit coupling.", "The remaining notes are on the crystal's structure and ground state.", "The gap in r²SCAN is typically 20 to 30% too narrow, by our tests."], "caution": "The crystal's structure or ground state is in some doubt; see the notes after the results.", "values": {"mean_charges_e": {"Ba": 1.56, "Pb": 2.09, "O": -1.3}, "mean_basin_volumes_Å3": {"Ba": 24.8, "Pb": 13.0, "O": 15.4}}, "structure": {"cell": {"a": 4.328, "c": 13.273}, "sites": [["Ba", "4e", 0, 0, 0.3555], ["Pb", "2a", 0, 0, 0], ["O", "4c", 0, 0.5, 0], ["O", "4e", 0, 0, 0.1625]], "relaxed_in": "r²SCAN", "starting_structure": "a measured one from the Crystallography Open Database"}, "ground_state": {"method": "r²SCAN", "program": "our DFT code", "energy_above_hull_meV_per_atom": 0, "magnetic_order": "none"}, "notes_on_the_results": {"notes": ["The remaining notes are on the crystal's structure and ground state.", "Learned potentials relaxed some other structures of this formula and put them higher, and DFT didn't calculate them, so one may still be lower."]}, "run_times": {"this_property": ["Our DFT code, r²SCAN single point with Bader charges (7 atoms, 288 k-points): 8 s on 4 vCPUs (Intel Xeon)."]}}